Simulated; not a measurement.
{"formula": "Zr2Al5Si", "space_group": "Pbam", "property": "plasma frequency and Fermi velocity", "method": {"name": "r²SCAN", "program": "The DFT code and BoltzTraP2 26.3.1", "known_error": "In our tests on 28 metals, its plasma frequencies missed the measured ones by 13% in the median and were mostly too high, most of all in the magnets Fe and FeSn, at 1.7 and 2.6 times the measured."}, "notes": ["BoltzTraP2 interpolated the bands from 2280 irreducible k-points. The sums over the Fermi surface are at 300 K, without spin–orbit coupling. The plasma frequency is Drude's, unscreened. All electrons are taken to have one mean free path λ, which isn't calculated. Correlations that make electrons heavier are left out."], "values": {"plasma_frequency_eV": 5.25, "rms_fermi_velocity_1e5_m_per_s": 5.85, "resistivity_times_mean_free_path_1e-16_ohm_m2": 11.5, "lowest_plasma_frequency_eV": 5.04, "highest_plasma_frequency_eV": 5.4, "resistivity_times_mean_free_path_along_best_axis_1e-16_ohm_m2": 11.3, "resistivity_times_mean_free_path_along_worst_axis_1e-16_ohm_m2": 11.7}, "structure": {"cell": {"a": 5.8, "b": 11.584, "c": 3.997}, "sites": [["Zr", "4g", 0.2302, 0.3803, 0], ["Al", "2b", 0, 0, 0.5], ["Al", "4g", 0.2337, 0.1286, 0], ["Al", "4h", 0.0147, 0.7506, 0.5], ["Si", "2d", 0, 0.5, 0.5]], "relaxed_in": "r²SCAN", "starting_structure": "a calculated one from the Alexandria database"}, "ground_state": {"method": "r²SCAN", "program": "dft", "energy_above_hull_meV_per_atom": 93, "magnetic_order": "none"}, "notes_on_the_results": {"notes": ["The plasma frequency is 5.40 eV along b, 5.31 along a and 5.04 along c, with a root mean square of 5.25. On their own k-mesh, these sums have 0.52 states per eV and atom at the Fermi level.", "The resistivity times λ is 11.3 × 10⁻¹⁶ Ω m² along b, 11.5 along c and 11.7 along a, with a harmonic mean of 11.5."]}, "run_times": {"this_property": ["r²SCAN single point with band energies, 10 runs (16 atoms, 180 k-points): from 8 s (bands at 60 k-points) to 37 s (bands at 1,140 k-points) on 16 vCPUs (AMD EPYC), summing to 3.1 min.", "BoltzTraP2, band interpolation and Boltzmann transport, 5 runs (16 atoms): from 7 s (9 bands, 60 irreducible k-points) to 44 s (10 bands, 2,280 irreducible k-points) on 4 vCPUs (AMD EPYC), summing to 86 s.", "Together these used 56 vCPU-minutes."]}}